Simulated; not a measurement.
{"formula": "Ru2ZrSi", "space_group": "Fm-3m", "property": "Bader charges", "method": {"name": "r²SCAN, with Bader's analysis of the density", "program": "our DFT code", "known_error": "In our tests on over 100 crystals, our DFT code's and VASP's mean charges of an element differed by 0.01 e in the median, and by about 0.3 e at most, in perchlorates, where our DFT code's match a calculation with all the electrons."}, "notes": ["A Bader charge is not an oxidation state: in a salt it's usually smaller, and in an alloy it also counts how the atoms share the space.", "Our own script averages the atoms' charges, and gives any maximum of the density on a bond between two like atoms of a non-metal or metalloid to those atoms.", "The remaining notes are on the crystal's structure and ground state.", "In an intermetallic compound, boride, carbide or silicide of a transition metal, the gap in r²SCAN can be too wide as well as too narrow."], "structure": {"cell": {"a": 6.176}, "sites": [["Ru", "8c", 0.25, 0.25, 0.25], ["Zr", "4a", 0, 0, 0], ["Si", "4b", 0.5, 0.5, 0.5]], "relaxed_in": "r²SCAN", "starting_structure": "a calculated one from the Materials Project"}, "values": {"mean_charges_e": {"Ru": -0.85, "Zr": 1.61, "Si": 0.09}, "mean_basin_volumes_Å3": {"Ru": 17.1, "Zr": 11.5, "Si": 13.3}}, "ground_state": {"method": "r²SCAN", "program": "our DFT code", "energy_above_hull_meV_per_atom": 0, "magnetic_order": "none"}, "run_times": {"this_property": ["Our DFT code, r²SCAN single point with Bader charges (4 atoms, 9×9×9 k-mesh): 6 s on 4 vCPUs (AMD EPYC)."]}}